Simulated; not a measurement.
{"title": "First ligand exchange, on α-cristobalite SiO₂(101) with 4.9 single silanols per nm²: SiMe₃Cl binds at O–H and loses Cl as HCl, helped by one NH₃ from the gas, which leaves bound to the hydrogen halide", "sort": "first ligand exchange", "process": "Steps of this sort occur in an inhibitor's adsorption for area-selective deposition. These molecules and this surface are one of many combinations that were calculated for comparison, and need not be a working process.", "equation": "O–H* + SiMe₃Cl + NH₃ → O–SiMe₃* + NH₃·HCl", "notation": "A star marks what is bound to the surface. Me is methyl. Energies from the gas include the helping molecule's own adsorption.", "surface": "α-cristobalite SiO₂(101) with 4.9 single silanols per nm²", "molecules": ["SiMe₃Cl, chlorotrimethylsilane", "NH₃, ammonia"], "series": [{"series": "on α-cristobalite SiO₂(101) with 4.9 single silanols per nm²: a precursor of Si binds at O–H and loses Cl as HCl, helped by one NH₃ from the gas, which leaves bound to the hydrogen halide", "what_changes": "the rest of the precursor", "here": "SiMe₃Cl"}, {"series": "on α-cristobalite SiO₂(101) with 4.9 single silanols per nm²: SiMe₃Cl binds at O–H and loses Cl as HCl, with or without a helper, whose own adsorption counts in energies from the gas", "what_changes": "the helping molecule", "here": "one NH₃ from the gas, which leaves bound to the hydrogen halide"}], "method": {"slab": "The slab was cut from the bulk crystal, with two sheets of tetrahedra. Its lowest layers are held at the bulk's places, and their cut bonds are capped with H. Its top was annealed with the learned potential PET-MAD-S 1.6, and r²SCAN+rVV10 then chose among several forms. The cell has r²SCAN+rVV10's own lattice constants. For this record DFT relaxed all but the 40 held atoms of the slab's 112 (Si₃₂H₁₆O₆₄), in a periodic cell of 12.86 by 12.86 Å at 99° (1.63 nm²) that is 27.5 Å high.", "dft": "Plane-wave PAW DFT in our DFT code, with a cutoff of 540 eV (around which the plane waves fade out), the Γ point alone, Gaussian smearing of 0.01 eV and a dipole correction. Each gas is one molecule in a box, at the same cutoff. Structures were converged on r²SCAN+rVV10's own forces, to 0.03 eV/Å unless a doubt says otherwise, by our optimiser, in which a learned potential only chooses the next point. Each energy is then a single point with a search for lower electronic states, magnetic ones included. The values in HSE06-D3(BJ), rev-vdW-DF2, RPBE and ωB97M-V are such single points on r²SCAN+rVV10's structures, and not those methods' own minima or saddles. RPBE has no dispersion term, so can put a state that dispersion binds, as it does a large adsorbed molecule, far too high.", "search": "Paths were searched with the potential PET-MAD (PET-MAD-S 1.6, learned from r²SCAN without spin), with D3(BJ) added. From 2 choices of reacting atoms it relaxed 224 poses with the bonds half made, tried to climb from 34 of them to saddles, and drove the bonds from 20 other starts, and found 25 paths, repeats included. A second learned potential made 176 further searches for saddles and relaxed 200 poses of the adsorbed gas. 7 of the lowest paths were then tried in DFT. The record gives one that runs downhill from the gas if there is one, and otherwise the lowest, preferring those without side reactions. Each saddle has a negative curvature in DFT, and was followed down on both sides. A lower path, or another reaction altogether, may exist. Any barrier between the gas and the path's start wasn't searched for in DFT.", "clusters": "A value “on a cluster” is the slab's in ωB97M-V, plus the named method's less ωB97M-V's on C3H16ClNOSi2, which is cut from each structure around the reacting atoms, with H on its 3 cut bonds. A gas is its own cluster. Those runs are our DFT code's, all-electron and scalar-relativistic, with the functionals in x2c-TZVPPall with added diffuse functions, and with no counterpoise correction. CCSD(T) is on restricted Hartree–Fock orbitals, with a frozen core and frozen natural orbitals, in x2c-TZVPPall, and MP2 adds the step to x2c-QZVPPall with diffuse functions, without extrapolating. Whatever the cluster leaves out, such as most of a molecule's binding by dispersion, stays the hybrid's. As a test of the cut, the change from r²SCAN+rVV10 to ωB97M-V in the reaction energy differs by 0.04 eV between cluster and slab, or 5% of that value.", "zero_point_terms": "They are harmonic, from the vibrations of 12 atoms at and around the reacting bonds, with all the others held. Each is for r²SCAN+rVV10's own states, and needn't suit a method whose value is between others. None is given for a value whose free molecule isn't wholly among those atoms.", "warnings": "The optimiser's points go through the program's interface for dynamics, which can warn of a trajectory's energy whenever the search jumps to an unrelated structure. A real change of electronic state at a given structure shows against its single point, and is then listed as a doubt."}, "known_errors": ["This sort of step missed our check against measurements. Against 4 measured apparent activation energies, of silanes with silica's OH and of water with Al–CH₃, with zero-point terms added, r²SCAN+rVV10 was off by 0.27 eV on average (31% of their mean size), and too low in 2. On the same structures the error was 0.26 eV (30%) in HSE06-D3(BJ), 0.28 eV (33%) in rev-vdW-DF2, 0.48 eV (56%) in RPBE. Of 5 differences over 0.3 eV between those cases, r²SCAN+rVV10 had the right sign in 3, and was off by 0.45 eV (55%) on average. One reference was measured in supercritical CO₂, and one is our slope through two measured rates. No barrier of a metal precursor, or on a nitride, was checked. As a rough test of energies, one molecule's ligand exchanges in r²SCAN+rVV10 released this share of a whole cycle's measured heat, which includes the film's condensation: 72% for Al₂O₃.", "In 97 random steps of this kind, searched with one potential, a second search with twice the tries found a path more than 0.1 eV lower, or one with no barrier, in 16, where barriers averaged 0.9 eV. Three slower ones hadn't ended, and neither search can find a mechanism that wasn't among its routes.", "On our structures, mostly of non-metals, VASP's single points repeated 133 of r²SCAN+rVV10's barriers to 0.008 eV on average (1% of their mean size), and 159 reaction energies to 0.012 eV (1%). A finer k-mesh moved such values by under 0.01 eV on average (under 1%), and by 0.17 eV at most.", "Energies are electronic ones, extrapolated to no smearing, with no zero-point, thermal or entropy terms and no spin–orbit coupling. They hold for this slab and coverage, and the slab's size wasn't varied for this case."], "doubts": ["Some of these results are doubtful; see the notes after them."], "reacting_bonds": {"site_and_mechanism": "at an OH bonded to one Si, with that group's own hydrogen, with NH₃ taking the proton", "bonds_to_form": ["Si113–O105"], "bonds_to_break": ["O105–H109", "Si113–Cl126"], "pairs_that_the_search_drew_together": ["H109–N127", "H109–Cl126"]}, "outcome": "Two saddles were found on the path.", "values": [{"quantity": "barrier, for a later part of the step", "definition": "The energy of saddle 2 less that of the path's start. It's the path's largest rise from a minimum to a later saddle.", "eV": {"r²SCAN+rVV10": 1.13, "CCSD(T) on a cluster": 1.11, "HSE06-D3(BJ)": 1.17, "rev-vdW-DF2": 1.16, "RPBE": 1.41, "ωB97M-V": 1.06}, "agreement": "The slab's 4 methods with dispersion span 0.11 eV, or 10% of r²SCAN+rVV10's value.", "zero_point_term_to_add_eV": {"r²SCAN+rVV10": -0.09}}, {"quantity": "saddle's energy from the gas, for a later part of the step", "definition": "The energy of saddle 2 less that of the reactants apart. It's negative where the saddle lies below the gas's level.", "eV": {"r²SCAN+rVV10": -0.54, "CCSD(T) on a cluster": -0.37, "HSE06-D3(BJ)": -0.54, "rev-vdW-DF2": -0.4, "RPBE": 0.99, "ωB97M-V": -0.49}, "agreement": "The slab's 4 methods with dispersion agree on the sign, and span 0.14 eV, or 26% of r²SCAN+rVV10's value. RPBE, without dispersion, has the opposite sign to r²SCAN+rVV10."}, {"quantity": "reverse barrier, for a part of the step", "definition": "The energy of saddle 2 less that of the path's end. It's the largest such rise on the way back from the path's end.", "eV": {"r²SCAN+rVV10": 1.25, "CCSD(T) on a cluster": 1.22, "HSE06-D3(BJ)": 1.27, "rev-vdW-DF2": 1.23, "RPBE": 1.28, "ωB97M-V": 1.18}, "agreement": "The slab's 4 methods with dispersion span 0.09 eV, or 7% of r²SCAN+rVV10's value.", "zero_point_term_to_add_eV": {"r²SCAN+rVV10": -0.11}}, {"quantity": "adsorption energy", "definition": "The energy of the adsorbed complex less that of the reactants apart. It's negative where the gas binds, before it reacts. Only places near the reacting sites were searched.", "eV": {"r²SCAN+rVV10": -1.23, "CCSD(T) on a cluster": -1.19, "HSE06-D3(BJ)": -1.29, "rev-vdW-DF2": -1.14, "RPBE": -0.14, "ωB97M-V": -1.2}, "agreement": "The slab's 4 methods with dispersion agree on the sign, and span 0.15 eV, or 12% of r²SCAN+rVV10's value. RPBE, without dispersion, has the same sign as r²SCAN+rVV10."}, {"quantity": "reaction energy", "definition": "The energy of the products apart less that of the reactants apart. It's negative where the step releases energy. The surface after was relaxed from this path's end, and may not be in its lowest form.", "eV": {"r²SCAN+rVV10": -0.68, "CCSD(T) on a cluster": -0.6, "HSE06-D3(BJ)": -0.74, "rev-vdW-DF2": -0.64, "RPBE": -0.24, "ωB97M-V": -0.59}, "agreement": "The slab's 4 methods with dispersion agree on the sign, and span 0.15 eV, or 22% of r²SCAN+rVV10's value. RPBE, without dispersion, has the same sign as r²SCAN+rVV10."}, {"quantity": "reaction energy to the lowest product found", "definition": "The same equation's energy, to the lowest product of a separate search over sites and conformers, which a learned potential proposed and DFT relaxed. No path to that product was calculated. This case's series take this value. Its route or site, before it relaxed: at an OH bonded to one Si, with that group's own hydrogen, with NH₃ taking the proton. In it O98 is bonded to Si74 and Si113; Si113 is bonded to O98, C122, C118 and C114. It's the lower of the two in r²SCAN+rVV10, but in RPBE the product of the plain reaction energy lies lower.", "eV": {"r²SCAN+rVV10": -0.78, "HSE06-D3(BJ)": -0.84, "rev-vdW-DF2": -0.73, "RPBE": -0.18, "ωB97M-V": -0.7}, "agreement": "The slab's 4 methods with dispersion agree on the sign, and span 0.14 eV, or 18% of r²SCAN+rVV10's value. RPBE, without dispersion, has the same sign as r²SCAN+rVV10."}, {"quantity": "reaction energy before anything leaves", "definition": "The energy of the path's end less that of the reactants apart.", "eV": {"r²SCAN+rVV10": -1.79, "CCSD(T) on a cluster": -1.59, "HSE06-D3(BJ)": -1.81, "rev-vdW-DF2": -1.63, "RPBE": -0.29, "ωB97M-V": -1.66}, "agreement": "The slab's 4 methods with dispersion agree on the sign, and span 0.18 eV, or 10% of r²SCAN+rVV10's value. RPBE, without dispersion, has the same sign as r²SCAN+rVV10."}, {"quantity": "desorption energy of what leaves", "definition": "The energy of the products apart less that of the path's end. It includes the surface's relaxation afterwards, and no barrier to it was searched for.", "eV": {"r²SCAN+rVV10": 1.11, "CCSD(T) on a cluster": 0.99, "HSE06-D3(BJ)": 1.07, "rev-vdW-DF2": 0.98, "RPBE": 0.05, "ωB97M-V": 1.07}, "agreement": "The slab's 4 methods with dispersion agree on the sign, and span 0.13 eV, or 12% of r²SCAN+rVV10's value. RPBE, without dispersion, has the same sign as r²SCAN+rVV10.", "zero_point_term_to_add_eV": {"r²SCAN+rVV10": -0.2}}], "notes": ["No rate is given, since the barrier or the vibrations that were calculated don't support one."], "states": {"about": "All of these are r²SCAN+rVV10's, unless a key names another method. An atom's number is its place in the cell, and a bonded neighbour is any atom within about 1.3 times the sum of the covalent radii, which at a saddle can be a mere contact. Energies count from the surface before the step, with any arriving gas far away. An imaginary wavenumber is from DFT's curvature along a direction that the optimiser's model gave, so its size is a lower limit. Stiff vibrations are the harmonic ones above 1300 cm⁻¹, of the atoms around the reacting bonds alone. A slab's gap and edges are those of the whole thin slab at its k-points, surface states and underside included, so they aren't the material's own. Where a molecule has no bound empty level, its LUMO is a state of its box. The dipole is the whole cell's, and is positive where its positive end is on top.", "in_order": [{"state": "the surface before the step", "is": "a minimum", "lengths_Å": {"O105–H109": 0.96}, "stiff_vibrations_per_cm": [3799], "bonded_neighbours_Å": {"O105": "H109 0.96, Si81 1.63", "H109": "O105 0.96"}, "bader_charges_e": {"O105": -1.45, "H109": 0.62}, "gap_eV": {"r²SCAN+rVV10": 6.72, "HSE06-D3(BJ)": 7.77}, "band_edges_from_the_vacuum_eV": {"r²SCAN+rVV10": {"highest_filled": -8.31, "lowest_empty": -1.59}, "HSE06-D3(BJ)": {"highest_filled": -9.17, "lowest_empty": -1.4}}, "dipole_e_Å": -0.08}, {"state": "the first arriving gas", "is": "a molecule of SiC₃H₉Cl", "lengths_Å": {"Si113–Cl126": 2.08}, "bonded_neighbours_Å": {"Si113": "C122 1.86, C118 1.86, C114 1.86, Cl126 2.08", "Cl126": "Si113 2.08"}, "bader_charges_e": {"Si113": 2.96, "Cl126": -0.81}, "homo_lumo_gap_eV": {"r²SCAN+rVV10": 7.09, "HSE06-D3(BJ)": 7.36}}, {"state": "the second arriving gas", "is": "a molecule of NH₃", "stiff_vibrations_per_cm": [1670, 1671, 3475, 3592, 3594], "bonded_neighbours_Å": {"N127": "H130 1.01, H128 1.01, H129 1.01"}, "bader_charges_e": {"N127": -1.05}, "homo_lumo_gap_eV": {"r²SCAN+rVV10": 6.23, "HSE06-D3(BJ)": 6.76}}, {"state": "the adsorbed complex", "is": "a minimum off the path, the lowest that was found with the gas whole, which may lie at another site", "energy_eV": -1.23, "lengths_Å": {"Si113–Cl126": 2.1, "N127–H102": 1.76, "N127–H109": 2.08}, "stiff_vibrations_per_cm": [1661, 1674, 3418, 3523, 3553, 3700], "bonded_neighbours_Å": {"H102": "O98 1.00", "H109": "O105 0.97", "Si113": "C118 1.86, C114 1.86, C122 1.86, Cl126 2.10", "Cl126": "Si113 2.10", "N127": "H128 1.02, H129 1.02, H130 1.02"}, "bader_charges_e": {"H102": 0.64, "H109": 0.62, "Si113": 2.95, "Cl126": -0.81, "N127": -1.13, "sum over the atoms from the gas": 0.08}, "gap_eV": {"r²SCAN+rVV10": 5.94, "HSE06-D3(BJ)": 6.74}, "dipole_e_Å": 0.0}, {"state": "the path's start", "is": "a minimum", "energy_eV": -1.67, "lengths_Å": {"Si113–O105": 3.62, "O105–H109": 0.99, "Si113–Cl126": 4.58, "H109–N127": 2.85, "H109–Cl126": 2.02}, "stiff_vibrations_per_cm": [1437, 1624, 1656, 3108, 3193, 3278, 3397], "bonded_neighbours_Å": {"O105": "H109 0.99, Si81 1.62", "H109": "O105 0.99", "Si113": "N127 1.84, C118 1.85, C122 1.85, C114 1.85", "Cl126": "none", "N127": "H130 1.02, H128 1.03, H129 1.04, Si113 1.84"}, "bader_charges_e": {"O105": -1.5, "H109": 0.63, "Si113": 2.99, "Cl126": -0.76, "N127": -1.43, "sum over the atoms from the gas": 0.13}, "gap_eV": {"r²SCAN+rVV10": 5.48, "HSE06-D3(BJ)": 6.22}, "dipole_e_Å": 0.36, "other_bonds_since_the_reactants": "Si113–N127 formed"}, {"state": "saddle 1", "is": "a saddle", "energy_eV": -0.62, "lengths_Å": {"Si113–O105": 2.02, "O105–H109": 1.03, "Si113–Cl126": 3.82, "H109–N127": 2.54, "H109–Cl126": 1.85}, "angles_deg": {"H109–O105–Si113": 109, "Cl126–Si113–O105": 47}, "imaginary_wavenumber_per_cm": 68, "stiff_vibrations_per_cm": [1331, 1634, 1660, 2494, 3395, 3491, 3549], "bonded_neighbours_Å": {"O105": "H109 1.03, Si81 1.65, Si113 2.02", "H109": "O105 1.03", "Si113": "C122 1.87, C114 1.88, C118 1.89, O105 2.02, N127 2.06", "Cl126": "none", "N127": "H128 1.02, H129 1.02, H130 1.02, Si113 2.06"}, "bader_charges_e": {"O105": -1.54, "H109": 0.62, "Si113": 2.99, "Cl126": -0.72, "N127": -1.22}, "gap_eV": {"r²SCAN+rVV10": 5.33, "HSE06-D3(BJ)": 6.12}, "dipole_e_Å": 0.0}, {"state": "intermediate 1", "is": "a minimum", "energy_eV": -0.82, "lengths_Å": {"Si113–O105": 1.77, "O105–H109": 1.17, "Si113–Cl126": 3.8, "H109–N127": 3.09, "H109–Cl126": 1.6}}, {"state": "saddle 2", "is": "a saddle", "energy_eV": -0.54, "lengths_Å": {"Si113–O105": 1.79, "O105–H109": 1.02, "Si113–Cl126": 4.02, "H109–N127": 2.05, "H109–Cl126": 2.24}, "angles_deg": {"H109–O105–Si113": 111, "Cl126–Si113–O105": 45}, "imaginary_wavenumber_per_cm": 549, "stiff_vibrations_per_cm": [1326, 1639, 1679, 2857, 3448, 3544, 3581], "bonded_neighbours_Å": {"O105": "H109 1.02, Si81 1.70, Si113 1.79", "H109": "O105 1.02", "Si113": "O105 1.79, C114 1.84, C118 1.85, C122 1.85", "Cl126": "none", "N127": "H130 1.01, H128 1.01, H129 1.02"}, "bader_charges_e": {"O105": -1.59, "H109": 0.68, "Si113": 3.01, "Cl126": -0.75, "N127": -1.11}, "gap_eV": {"r²SCAN+rVV10": 5.0, "HSE06-D3(BJ)": 5.81}, "dipole_e_Å": 0.07}, {"state": "the path's end", "is": "a minimum", "energy_eV": -1.79, "lengths_Å": {"Si113–O105": 1.69, "O105–H109": 1.83, "Si113–Cl126": 4.35, "H109–N127": 1.03, "H109–Cl126": 3.23}, "bonded_neighbours_Å": {"O105": "Si81 1.62, Si113 1.69", "H109": "N127 1.03", "Si113": "O105 1.69, C114 1.85, C118 1.86, C122 1.87", "Cl126": "none", "N127": "H128 1.01, H130 1.03, H109 1.03, H129 1.05"}, "bader_charges_e": {"O105": -1.67, "H109": 0.5, "Si113": 3.04, "Cl126": -0.77, "N127": -1.13}, "gap_eV": {"r²SCAN+rVV10": 4.87, "HSE06-D3(BJ)": 5.61}, "dipole_e_Å": 0.16}, {"state": "the surface after the step", "is": "a minimum", "lengths_Å": {"Si113–O105": 1.67}, "bonded_neighbours_Å": {"O105": "Si81 1.61, Si113 1.67", "Si113": "O105 1.67, C122 1.86, C114 1.86, C118 1.86"}, "bader_charges_e": {"O105": -1.69, "Si113": 3.05}, "gap_eV": {"r²SCAN+rVV10": 5.98, "HSE06-D3(BJ)": 6.77}, "band_edges_from_the_vacuum_eV": {"r²SCAN+rVV10": {"highest_filled": -7.27, "lowest_empty": -1.3}, "HSE06-D3(BJ)": {"highest_filled": -7.95, "lowest_empty": -1.18}}, "dipole_e_Å": 0.22}, {"state": "the leaving gas", "is": "a molecule of NH₄Cl", "lengths_Å": {"H109–N127": 1.57, "H109–Cl126": 1.38}, "stiff_vibrations_per_cm": [1658, 1659, 1712, 3478, 3603, 3604], "bonded_neighbours_Å": {"H109": "Cl126 1.38", "Cl126": "H109 1.38", "N127": "H130 1.01, H128 1.01, H129 1.01"}, "bader_charges_e": {"H109": 0.43, "Cl126": -0.56, "N127": -1.05}, "homo_lumo_gap_eV": {"r²SCAN+rVV10": 6.23, "HSE06-D3(BJ)": 6.56}}]}, "structures": {"about": "Positions in Å of the reacting groups and the atoms that hold them, with the vacuum along +z. The slab is periodic in its plane, so two bonded atoms may be printed a cell apart. The minima and saddles are r²SCAN+rVV10's.", "the path's start": "Si81 5.09 12.31 12.80; O105 5.04 11.71 14.29; H109 4.28 11.17 14.64; Si113 7.57 10.90 16.74; C114 8.51 9.75 17.85; H115 9.16 9.09 17.27; H116 9.15 10.32 18.53; H117 7.85 9.13 18.46; C118 6.30 11.92 17.61; H119 6.77 12.63 18.30; H120 5.71 12.49 16.89; H121 5.61 11.31 18.19; C122 8.65 11.85 15.59; H123 9.20 12.63 16.13; H124 9.38 11.22 15.09; H125 8.05 12.36 14.82; Cl126 3.27 9.74 15.65; N127 6.58 9.81 15.63; H128 7.14 9.09 15.15; H129 6.15 10.41 14.90; H130 5.77 9.36 16.07", "saddle 1": "Si81 5.11 12.26 12.78; O105 5.09 11.69 14.33; H109 4.35 11.04 14.65; Si113 6.28 12.15 15.90; C114 5.95 11.77 17.71; H115 6.63 11.03 18.14; H116 6.02 12.68 18.31; H117 4.93 11.39 17.82; C118 5.48 13.86 15.83; H119 5.98 14.50 16.56; H120 5.53 14.36 14.86; H121 4.42 13.82 16.12; C122 8.05 12.37 15.35; H123 8.35 13.42 15.34; H124 8.74 11.82 16.00; H125 8.20 11.99 14.33; Cl126 3.25 9.84 15.55; N127 6.48 10.11 15.66; H128 7.26 9.78 16.22; H129 6.65 9.77 14.72; H130 5.64 9.63 15.99", "saddle 2": "Si81 5.12 12.32 12.78; O105 5.05 11.98 14.44; H109 4.99 11.03 14.81; Si113 5.38 13.14 15.77; C114 4.50 12.47 17.24; H115 4.93 11.53 17.60; H116 4.58 13.21 18.05; H117 3.45 12.30 17.04; C118 4.61 14.72 15.19; H119 4.81 15.49 15.94; H120 5.01 15.08 14.24; H121 3.53 14.63 15.09; C122 7.22 13.26 15.98; H123 7.73 13.43 15.03; H124 7.44 14.10 16.64; H125 7.62 12.35 16.43; Cl126 3.25 9.74 15.42; N127 6.39 9.87 15.74; H128 7.38 9.92 15.95; H129 6.30 9.08 15.10; H130 5.91 9.58 16.58", "the path's end": "Si81 5.12 12.36 12.84; O105 5.03 11.94 14.41; H109 5.91 10.46 15.02; Si113 5.15 12.99 15.74; C114 4.13 12.28 17.11; H115 4.49 11.32 17.48; H116 4.12 12.98 17.95; H117 3.10 12.12 16.79; C118 4.53 14.68 15.28; H119 4.72 15.36 16.12; H120 5.03 15.09 14.40; H121 3.46 14.69 15.10; C122 6.96 13.06 16.20; H123 7.56 13.42 15.36; H124 7.11 13.75 17.03; H125 7.36 12.09 16.51; Cl126 3.01 9.20 15.63; N127 6.11 9.56 15.49; H128 7.07 9.49 15.82; H129 5.91 8.80 14.79; H130 5.39 9.44 16.21"}, "notes_on_the_results": {"doubts": ["At the path's start Si113–Cl126 parted already. No saddle was located for that, and one may lie higher.", "The barrier counts from the path's start, in which a bond has already changed, and which lies 0.44 eV below the whole adsorbed gas."]}, "run_times": ["search for the step's paths with the learned potential PET-MAD and D3(BJ) (130 atoms): 6,343 s on 16 vCPUs (AMD EPYC).", "first guesses at the step's saddles with the learned potential PET-MAD and D3(BJ) (130 atoms): 356 s on 16 vCPUs (Intel Xeon).", "searches for saddles and their ends with a learned potential, and not DFT, 3 runs (130 atoms): 53 to 215 s each on one shared H100.", "turning groups about their bonds, with no energies: 2 s on 4 vCPUs (AMD EPYC).", "relaxations with a learned potential, and not DFT, 2 runs (124 to 130 atoms): 13 to 39 s each on one shared H100.", "checks of the proposed structures with the learned potential PET-MAD and D3(BJ), 2 runs (130 atoms): 55 to 297 s each on 8 vCPUs (Intel Xeon).", "r²SCAN+rVV10 relaxation in our DFT code, with the learned potential PET-MAD choosing the steps, 10 runs (112 to 130 atoms): 40 to 166 s each on 16 vCPUs (AMD EPYC, Intel Xeon).", "r²SCAN+rVV10 single point in our DFT code, with a search for lower electronic states, 15 runs (112 to 130 atoms): 43 to 129 s each on 16 vCPUs (AMD EPYC, Intel Xeon).", "r²SCAN+rVV10 relaxation of a molecule in our DFT code, with the learned potential PET-MAD choosing the steps, 3 runs (4 to 14 atoms): 14 to 23 s each on 8 vCPUs (AMD EPYC).", "r²SCAN+rVV10 single point of a molecule in our DFT code, with a search for lower electronic states, 3 runs (4 to 14 atoms): 18 to 36 s each on 8 vCPUs (AMD EPYC).", "r²SCAN+rVV10 search for saddles and their ends in our DFT code, with the learned potential PET-MAD choosing the steps, 3 runs (130 atoms): 1,729 to 2,848 s each on 16 vCPUs (AMD EPYC).", "search for the lowest product with the learned potential PET-MAD and D3(BJ) (130 atoms): 924 s on 16 vCPUs (AMD EPYC).", "rev-vdW-DF2 single point in our DFT code, with a search for lower electronic states, 3 runs (112 to 130 atoms): 34 to 65 s each on 16 vCPUs (AMD EPYC).", "RPBE single point in our DFT code, with a search for lower electronic states, 3 runs (112 to 130 atoms): 29 to 51 s each on 16 vCPUs (AMD EPYC).", "HSE06-D3(BJ) single point in our DFT code, with a search for lower electronic states, 3 runs (112 to 130 atoms): 14 to 19 s each on one H200.", "ωB97M-V single point in our DFT code, with a search for lower electronic states, 3 runs (112 to 130 atoms): 29 to 33 s each on one H200.", "rev-vdW-DF2 single point of a molecule in our DFT code, with a search for lower electronic states, 3 runs (4 to 14 atoms): 10 to 28 s each on 8 vCPUs (AMD EPYC, Intel Xeon).", "RPBE single point of a molecule in our DFT code, with a search for lower electronic states, 3 runs (4 to 14 atoms): 6 to 15 s each on 8 vCPUs (AMD EPYC).", "HSE06-D3(BJ) single point of a molecule in our DFT code, with a search for lower electronic states, 3 runs (4 to 14 atoms): 11 to 31 s each on 8 vCPUs (AMD EPYC, Intel Xeon).", "ωB97M-V single point of a molecule in our DFT code, with a search for lower electronic states, 3 runs (4 to 14 atoms): 31 to 77 s each on 8 vCPUs (AMD EPYC).", "rev-vdW-DF2 single points on 5 structures in our DFT code, with a search for lower electronic states (130 atoms): 271 s on 16 vCPUs (AMD EPYC).", "RPBE single points on 5 structures in our DFT code, with a search for lower electronic states (130 atoms): 221 s on 16 vCPUs (Intel Xeon).", "HSE06-D3(BJ) single points on 5 structures in our DFT code, with a search for lower electronic states (130 atoms): 91 s on one H200.", "ωB97M-V single points on 5 structures in our DFT code, with a search for lower electronic states (130 atoms): 135 s on one H200.", "r²SCAN+rVV10 force constants by finite differences in our DFT code, 7 runs (112 to 130 atoms): 117 to 1,115 s each on 16 vCPUs (AMD EPYC).", "r²SCAN+rVV10 force constants by finite differences in our DFT code, 3 runs (4 to 14 atoms): 44 to 180 s each on 8 vCPUs (AMD EPYC).", "single points of a molecule or a capped cluster in HSE06-D3(BJ), ωB97M-V, r²SCAN+rVV10, in a triple-zeta basis, in our DFT code, 10 runs (4 to 24 atoms): 3 to 26 s each on 8 vCPUs (AMD EPYC).", "CCSD(T) of a molecule or a capped cluster in a triple-zeta basis, with MP2 in a quadruple-zeta one, in our DFT code, 4 runs (4 to 14 atoms): 6 to 58 s each on 8 vCPUs (AMD EPYC).", "CCSD(T) of a molecule or a capped cluster in a triple-zeta basis, with MP2 in a quadruple-zeta one, in our DFT code, 6 runs (18 to 24 atoms): 44 to 240 s each on 16 vCPUs (AMD EPYC, Intel Xeon)."]}